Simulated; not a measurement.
{"formula": "Y3FeAlS7", "space_group": "P6_3", "property": "orbital make-up of the electronic states", "method": {"name": "r²SCAN, with Löwdin's projections of the states", "program": "our DFT code", "known_error": "In our tests on 61 crystals, our DFT code and VASP agreed within 0.05 eV on a centre and 1 point on a share nine times in ten, but another choice of orbitals often changes a share by 10 to 60% of itself, and typically moves a centre by 0.1 eV, or by 0.3 for an early metal's d and 0.7 for a metal's p."}, "notes": ["Our DFT code projects the states on free atoms' orbitals, made orthogonal by Löwdin's method, and our own script averages over energy, so counts and shares are approximate.", "A shell's centre is the mean energy of the middle 80% of its filled states, over all its element's atoms, and its marks are the means around their 10% and 90% points. Its count includes its share of the bonds, so a formally empty shell has one too.", "Energies are from the valence-band top, and states are counted down to −12 eV, or −17 for Y 4d, Al 3p and S 3p. A shell may have gaps between its marks, so its centre is a mean and needn't be a level. Weight in a distant band can pull a mark far out, and the centre too.", "The shares of the highest filled and the lowest empty state are means over any states that are degenerate with them. Those within 0.3 eV can differ, since a flatter band nearby can outweigh that state.", "The rest of the states lies in shells that aren't named, such as most elements' outer s, or in no orbital, as between the atoms. Most metals' empty p shells aren't projected on, so their neighbours' counts and shares take in part of that weight.", "The d shell of Y is wide enough to take in part of the neighbours' states, so its weight in the filled states can be too high.", "The remaining notes are on the crystal's structure and ground state.", "r²SCAN can choose the wrong magnetic order, or give one to a crystal that really has none."], "caution": "The crystal's structure or ground state is in some doubt; see the notes after the results.", "structure": {"cell": {"a": 9.622, "c": 6.144}, "sites": [["Y", "6c", 0.153, 0.3779, 0], ["Fe", "2a", 0, 0, 0.3289], ["Al", "2b", "1/3", "2/3", 0.4247], ["S", "2b", "1/3", "2/3", 0.7878], ["S", "6c", 0.0917, 0.5709, 0.2698], ["S", "6c", 0.1021, 0.2375, 0.5885]], "relaxed_in": "r²SCAN", "starting_structure": "a calculated one from the Materials Project"}, "values": {"filled_shells": {"Y 4d": {"electrons_per_atom": 1.7, "centre_eV": null, "lower_mark_eV": null, "upper_mark_eV": -2.0}, "Fe 3d": {"electrons_per_atom": 6.4, "centre_eV": -3.24, "lower_mark_eV": -5.2, "upper_mark_eV": -0.5}, "Al 3p": {"electrons_per_atom": 1.6, "centre_eV": null, "lower_mark_eV": null, "upper_mark_eV": -2.8}, "S 3p": {"electrons_per_atom": 4.8, "centre_eV": -3.33, "lower_mark_eV": -5.3, "upper_mark_eV": -1.7}}, "shares_within_0.3_eV_of_the_valence_band_top_percent": {"Fe 3d": 75, "S 3p": 17, "Y 4d": 5, "the rest": 3}, "shares_within_0.3_eV_of_the_conduction_band_bottom_percent": {"Fe 3d": 76, "S 3p": 10, "Y 4d": 10, "the rest": 5}, "shares_of_the_highest_filled_state_percent": {"Fe 3d": 71, "S 3p": 23, "Y 4d": 4, "the rest": 2}, "shares_of_the_lowest_empty_state_percent": {"Fe 3d": 71, "Y 4d": 16, "S 3p": 9, "the rest": 5}}, "ground_state": {"method": "r²SCAN", "program": "our DFT code", "energy_above_hull_meV_per_atom": 18, "magnetic_order": "antiferromagnetic", "kind_of_order_is_decided_in_this_method": false}, "notes_on_the_results": {"notes": ["Part of Y 4d lies far down, among the s bands, which pull its lower mark down to −12.9 eV, and can pull its centre too, which comes out at −4.56 eV, so neither is given as a value.", "Part of Al 3p lies far down, among the s bands, which pull its lower mark down to −13.2 eV, and can pull its centre too, which comes out at −7.65 eV, so neither is given as a value.", "The remaining notes are on the crystal's structure and ground state.", "The magnetic order is undecided, since the states that were compared may fill their orbitals differently.", "A distortion to a lower symmetry strains the crystal by up to 0.5% and shifts atoms by up to 0.04 Å, which is averaged out in the structure that is given.", "Without a U, the gap in r²SCAN of a compound with moments on an open d shell can be several times too narrow."]}, "run_times": {"this_property": ["Our DFT code, r²SCAN single point with density of states (24 atoms, 80 k-points, 441-point k-mesh for the density of states, spin-polarised): 8.2 min on 16 vCPUs (AMD EPYC)."]}}